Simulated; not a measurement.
{"property": "formation energy and charge levels of a defect in a 2D semiconductor or insulator", "host": "monolayer MoTe₂ (2H)", "formula": "MoTe2", "defect": "an adatom of K", "symbol": "K_ad", "series": ["Adatoms on monolayer MoTe₂, with what is put in changing", "Monolayers with K as an adatom, with the host changing"], "method": "Plane-wave PAW DFT in our DFT code, on a free-standing monolayer that repeats only in its plane, with no symmetry and no vibrations. r²SCAN+rVV10 made 86 rough relaxations in a cell of 36 sites at one k-point, from different sites, remade bonds, random moves and net spins, and from the lowest neutral shapes among 120 relaxations in the learned potential PET-MAD and in another. r²SCAN+rVV10 relaxed the lowest few at each charge in the main cell of 108 sites at Γ, and HSE06, which has no dispersion here, relaxed the lowest few of those, and each charge's shape at the next. r²SCAN+rVV10 also tried HSE06's lowest. rev-vdW-DF2 relaxed only r²SCAN+rVV10's lowest, or failing that HSE06's. Each of these three functionals has its own lattice, which is held. Forces were brought under 0.025 eV/Å. The charges from −2 to +2 were tried. The screened hybrid is a single point on HSE06's structure. It is r²SCAN with a share of exact exchange that follows the sheet's calculated screening, from 5% at short range to 100% at long range. Spin–orbit coupling is only in the values that name it, which are single points with any moment along the normal. Each listed charge's lowest state in the main cell was tested by our DFT code's search for lower electronic states. A charged cell is corrected to a lone defect by our own form of the dielectric-slab correction (after Komsa and others, Phys. Rev. X 4, 031044), with r²SCAN+rVV10's static polarisabilities and the far atoms' potentials. The large cell has 243 sites. VASP 6.6.1 repeated r²SCAN+rVV10's structures as single points.", "lab_check_and_known_error": "This kind missed its lab check for levels, sites and ionisation energies, and passed it for the type of doping. The levels were measured by tunnelling in Mo and W dichalcogenides on substrates, while these sheets are free, and are themselves uncertain by 0.1 to 0.35 eV. With spin–orbit shifts added, HSE06's one-electron levels missed 21 measured depths by 0.30 eV on average (14% of the gap, against a mark of 10%), mostly by being shallower, and ordered 87% of clearly different pairs rightly. Its charge transition levels missed 12 by 0.29 eV (15%), the screened hybrid's by 0.27 (14%), and both ordered only 55% rightly. HSE06 had the measured type of doping in 24 of 26 cases, and the site, shape or spin in 10 of 14, some of them measured on thicker crystals, and two hosts' ionisation energies missed by 3% on average. Before doubtful measurements were set aside those were 25 of 29, 10 of 15 and, for three hosts, 6%. No formation energy was checked against a measurement. In r²SCAN+rVV10, and mostly in Mo and W dichalcogenides, a cell about twice as large moved formation energies and levels by 0.02 eV on average (under 1% of the mean energy or gap), though a shallow carrier's can move by 0.2. In that functional VASP repeated 49 formation energies to 0.02 eV on average (0.7% of their mean size), and 99 levels to under 0.01 eV (0.3% of the gap). In 59 cases from across this kind, a search with three times the starts found an HSE06 state that was over 0.1 eV lower (4% of a typical gap) at 10 of 195 charges, by up to 0.85 eV, though at none in a Mo or W dichalcogenide.", "definitions": "A defect counts as named while its guests stay near their sites and no other atom leaves its own by most of a bond. Other defects of the same atoms, such as swaps, weren't searched in full. Charge transition levels are thermodynamic, between the lowest shapes and spins found at each charge, and include the weakly screened energy of charging a sheet in vacuum. Of the band gaps, only the screened hybrid's and G₀W₀'s have that energy too, so a level just beyond another method's edge (a negative depth) can be inside a free sheet's gap. The screened hybrid's depths can be a few tenths of an eV too large, as its gap is mostly wider than G₀W₀'s and lacks spin–orbit coupling. A substrate or a dielectric would narrow the gap, and make donors and acceptors shallower. A carrier spreads over the cell if its mean weight on the outer half of the atoms is over 60% of that on all. A charge that is only such a carrier isn't counted, and a method that doesn't hold a charge has no value for its levels. A defect that is positive at mid-gap acts as a donor, and one that is negative as an acceptor, while a neutral one may still be a deep trap. There two charges are given where a level lies within 0.1 eV, and a neutral defect's spread carrier counts as given up. The screening length is 2π times the in-plane polarisability. One-electron levels are Kohn–Sham eigenvalues above that method's valence band, aligned by the far atoms with no charge correction. They're among the ten bands on either side of the last filled one, less those that spread over the cell. Without spin or spin–orbit coupling each holds two electrons. HSE06's solid reservoirs have r²SCAN+rVV10's cells, which are scaled to its own minimum unless they hold layers, chains or molecules. In a limit that is rich in one of the host's elements, the monolayer sets the other's, and no further compound is considered. A method in which the monolayer is unstable against its elements has no such limits. Heights count from the bent sheet, and nearest atoms are in Å from the defect's middle, with z along the normal. Moments are Hirshfeld's. A small v is a vacancy.", "notes": ["K_ad(0) has opposed moments in HSE06, which favours them, so it may be a broken-symmetry stand-in for the true spin state. Its largest moment is 0.8 μB there, and 0.2 in r²SCAN+rVV10.", "K_ad(-1) is counted, in r²SCAN+rVV10 and the runs that start from it, with a net spin of 2 μB and another shape. There: One K lies 2.64 Å beyond the sheet's outer plane of atoms, in a hollow, with 3 Te at 3.39 Å.", "K_ad(-1) has another spin within 0.05 eV in HSE06, so its spin is undecided.", "K_ad(-1) has opposed moments in HSE06, which favours them, so it may be a broken-symmetry stand-in for the true spin state. Its largest moment is 1.0 μB there, and 0.6 in r²SCAN+rVV10.", "At the charge +2, r²SCAN+rVV10 didn't hold a further hole at the defect.", "In r²SCAN+rVV10 the level to the charge -2 lies well inside the conduction band, and isn't listed.", "In HSE06 and the screened hybrid the charge -1 is stable over less than 0.15 eV, which is within the method's error."], "host_values": {"lattice_constants_Å": {"HSE06": [3.512], "r²SCAN+rVV10": [3.54], "rev-vdW-DF2": [3.538]}, "bonds_in_HSE06_Å": {"Mo–Te": [2.7]}, "band_gap_eV": {"HSE06": 1.57, "screened hybrid": 1.9, "r²SCAN+rVV10": 1.17, "rev-vdW-DF2": 1.11, "r²SCAN+rVV10 with spin–orbit coupling": 1.04, "G₀W₀ from r²SCAN, on HSE06's structure": 1.67}, "valence_band_from_the_vacuum_eV": {"HSE06": -5.22, "screened hybrid": -5.4, "r²SCAN+rVV10": -5.08, "rev-vdW-DF2": -5.08, "r²SCAN+rVV10 with spin–orbit coupling": -4.95}, "static_screening_length_in_r²SCAN+rVV10_Å": 67.6, "carriers_trapped_by_the_perfect_sheet": {"about": "In the same cells and methods, the sheet with no defect was searched for a pair of holes or of electrons that traps itself, from joined atoms and broken bonds, and in HSE06 for a single carrier, from a few distortions. A positive depth means that they are lower trapped than in the band, and a negative one that the state is metastable. No barrier to trapping was calculated, and none of this was checked against a measurement.", "states": [{"carriers": "an electron", "structure_in_HSE06": "No bond is made or broken. The largest moment is 0.78 μB, on Mo.", "transition": "(0/-1)", "below_the_conduction_band_eV": {"HSE06": -0.06, "screened hybrid": 0.02}}, {"carriers": "two electrons", "structure_in_HSE06": "No bond is made or broken. The largest moment is 0.80 μB, on Mo.", "transition": "(0/-2)", "below_the_conduction_band_eV": {"HSE06": -0.33, "screened hybrid": -0.24}}]}, "formation_energy_eV_per_formula_unit": {"HSE06": -1.0, "r²SCAN+rVV10": -0.66, "rev-vdW-DF2": -0.53}}, "formation_energy_when_neutral_eV": {"caution": "Some of these results are doubtful; see the notes after them.", "from bcc K": {"HSE06": -0.56, "r²SCAN+rVV10": -0.71, "rev-vdW-DF2": -0.5, "r²SCAN+rVV10 in the large cell": -0.7, "r²SCAN+rVV10 in VASP": -0.71}, "notes_on_the_results": {"caution": ["The defect overlaps its images, so this value depends on the cell's size. In r²SCAN+rVV10 it moves by +0.12 eV from Γ to the zone's boundary. In r²SCAN+rVV10, rev-vdW-DF2, r²SCAN+rVV10 in the large cell and r²SCAN+rVV10 in VASP a carrier spreads over the cell, unlike in HSE06."]}}, "energy_released_as_the_free_neutral_atom_joins_the_sheet_eV": {"HSE06": 1.4, "r²SCAN+rVV10": 1.63, "rev-vdW-DF2": 1.33, "r²SCAN+rVV10 in the large cell": 1.61}, "charge_with_the_Fermi_level_at_mid_gap": {"HSE06": "+1", "screened hybrid": "+1", "r²SCAN+rVV10": "+1", "rev-vdW-DF2": "+1"}, "charges_stable_within_the_gap": {"HSE06": [1, 0, -1], "screened hybrid": [1, 0, -1]}, "charge_transition_levels": [{"transition": "(+1/0)", "caution": "Some of these results are doubtful; see the notes after them.", "from_the_vacuum_eV": {"HSE06": -4.21, "screened hybrid": -4.13, "r²SCAN+rVV10": -4.2, "rev-vdW-DF2": -4.24, "r²SCAN+rVV10 with spin–orbit coupling": -4.19, "r²SCAN+rVV10 in the large cell": -4.16, "r²SCAN+rVV10 in VASP": -4.2}, "above_the_valence_band_eV": {"HSE06": 1.0, "screened hybrid": 1.27, "r²SCAN+rVV10": 0.88, "rev-vdW-DF2": 0.84, "r²SCAN+rVV10 with spin–orbit coupling": 0.76, "r²SCAN+rVV10 in the large cell": 0.92}, "below_the_conduction_band_eV": {"HSE06": 0.56, "screened hybrid": 0.63, "r²SCAN+rVV10": 0.3, "rev-vdW-DF2": 0.27, "r²SCAN+rVV10 with spin–orbit coupling": 0.28, "r²SCAN+rVV10 in the large cell": 0.25}, "notes_on_the_results": {"caution": ["The defect overlaps its images, so this value depends on the cell's size. In r²SCAN+rVV10 it moves by +0.12 eV from Γ to the zone's boundary. In r²SCAN+rVV10, rev-vdW-DF2, r²SCAN+rVV10 with spin–orbit coupling, r²SCAN+rVV10 in the large cell and r²SCAN+rVV10 in VASP a carrier spreads over the cell, unlike in HSE06."]}}, {"transition": "(0/-1)", "caution": "Some of these results are doubtful; see the notes after them.", "from_the_vacuum_eV": {"HSE06": -3.65, "screened hybrid": -3.58, "r²SCAN+rVV10": -3.63, "rev-vdW-DF2": -3.62, "r²SCAN+rVV10 with spin–orbit coupling": -3.62, "r²SCAN+rVV10 in the large cell": -3.68, "r²SCAN+rVV10 in VASP": -3.64}, "above_the_valence_band_eV": {"HSE06": 1.56, "screened hybrid": 1.82, "r²SCAN+rVV10": 1.44, "rev-vdW-DF2": 1.46, "r²SCAN+rVV10 with spin–orbit coupling": 1.33, "r²SCAN+rVV10 in the large cell": 1.4}, "below_the_conduction_band_eV": {"HSE06": 0.01, "screened hybrid": 0.09, "r²SCAN+rVV10": -0.27, "rev-vdW-DF2": -0.35, "r²SCAN+rVV10 with spin–orbit coupling": -0.29, "r²SCAN+rVV10 in the large cell": -0.23}, "notes_on_the_results": {"caution": ["In HSE06 and the screened hybrid the perfect sheet's own level for trapped electrons is deeper than this one or within 0.2 eV of it, so in this step the defect holds them little better, if at all. In r²SCAN+rVV10, rev-vdW-DF2, r²SCAN+rVV10 with spin–orbit coupling, r²SCAN+rVV10 in the large cell and r²SCAN+rVV10 in VASP a carrier spreads over the cell, unlike in HSE06. At the charge -1, r²SCAN+rVV10 has another shape or spin than HSE06, and rev-vdW-DF2 starts from that."]}}], "agreement_of_the_methods": "HSE06, r²SCAN+rVV10 and rev-vdW-DF2 agree on the sign of the formation energy from the elements, and span 0.21 eV, or 30% of the largest. HSE06, screened hybrid, r²SCAN+rVV10 and rev-vdW-DF2 agree on its charge at mid-gap. From the vacuum, the 4 functionals' (+1/0) levels span 0.11 eV, or 7% of HSE06's gap. From the vacuum, the 4 functionals' (0/-1) levels span 0.07 eV, or 4% of HSE06's gap.", "states": [{"charge": 1, "method": "HSE06", "net_spin_μB": 0, "structure": "One K lies 2.90 Å beyond the sheet's outer plane of atoms, in line with a site of Mo along the normal, with 3 Te at 3.56 Å.", "Bader_charges_e": ["K +0.90"], "one_electron_levels_in_the_gap_eV": {"HSE06": [], "r²SCAN+rVV10 with spin–orbit coupling": []}, "charge_correction_eV": 0.96, "nearest_atoms": ["K 0.00 0.00 4.70", "Te 0.00 2.04 1.78", "Te 1.77 -1.02 1.78", "Te -1.77 -1.02 1.78", "Mo 0.00 0.00 0.01"], "next_states_found": [{"higher_by_eV": {"HSE06": 0.04}, "net_spin_μB": 0, "structure": "One K lies 2.96 Å beyond the sheet's outer plane of atoms, in a hollow, with 3 Te at 3.60 Å."}]}, {"charge": 0, "method": "HSE06", "net_spin_μB": 1, "structure": "One K lies 2.73 Å beyond the sheet's outer plane of atoms, in line with a site of Mo along the normal, with 3 Te at 3.42, 3.45 and 3.48 Å.", "largest_moments_μB": ["Mo 0.82", "Mo 0.78", "Mo -0.51", "Mo -0.10", "Mo -0.09", "Mo 0.06", "Mo -0.06"], "Bader_charges_e": ["K +0.87"], "one_electron_levels_in_the_gap_eV": {"HSE06": ["0.61: up, filled, 70% on Mo, 29% on Te", "0.13: down, filled, 71% on Mo, 29% on Te"], "r²SCAN+rVV10 with spin–orbit coupling": []}, "nearest_atoms": ["K 0.00 0.00 4.52", "Te -1.68 -0.96 1.70", "Te 1.82 -0.94 1.74", "Te 0.06 2.21 1.83", "Mo 0.09 0.26 0.01"], "next_states_found": [{"higher_by_eV": {"HSE06": 0.02}, "net_spin_μB": 1, "structure": "One K lies 2.76 Å beyond the sheet's outer plane of atoms, in a hollow, with 3 Te at 3.44 and 3.49 (×2) Å. Its moments are opposed (a broken-symmetry state), so this isn't a true gap between multiplets."}]}, {"charge": -1, "method": "HSE06", "net_spin_μB": 0, "structure": "One K lies 2.60 Å beyond the sheet's outer plane of atoms, in line with a site of Mo along the normal, with 3 Te at 3.35, 3.37 and 3.42 Å.", "largest_moments_μB": ["Mo 1.01", "Mo -0.85", "Mo 0.80", "Mo -0.59", "Mo -0.55", "Mo -0.15", "Mo 0.10"], "Bader_charges_e": ["K +0.85"], "one_electron_levels_in_the_gap_eV": {"HSE06": ["0.19: up, filled, 70% on Mo, 30% on Te", "0.63: up, filled, 70% on Mo, 30% on Te", "0.18: down, filled, 70% on Mo, 30% on Te", "0.73: down, filled, 71% on Mo, 28% on Te"], "r²SCAN+rVV10 with spin–orbit coupling": ["0.47: filled", "0.69: filled", "0.73: filled"]}, "charge_correction_eV": 0.4, "nearest_atoms": ["K 0.00 0.00 4.39", "Te 1.66 -1.03 1.67", "Te -0.10 2.03 1.70", "Te -2.00 -1.08 1.82", "Mo -0.31 -0.10 0.01"], "next_states_found": [{"higher_by_eV": {"HSE06": 0.01}, "net_spin_μB": 2, "structure": "One K lies 2.60 Å beyond the sheet's outer plane of atoms, in line with a site of Mo along the normal, with 3 Te at 3.33, 3.40 and 3.44 Å. Its moments are opposed (a broken-symmetry state), so this isn't a true gap between multiplets."}, {"higher_by_eV": {"HSE06": 0.31}, "net_spin_μB": 0, "structure": "One K lies 2.62 Å beyond the sheet's outer plane of atoms, in line with a site of Mo along the normal, with 3 Te at 3.37 (×2) and 3.40 Å."}]}], "lowest_neutral_shapes_of_the_search": [{"method": "r²SCAN+rVV10, roughly, in the small cell", "above_the_lowest_eV": 0.0, "net_spin_μB": 1, "structure": "One K lies 2.65 Å beyond the sheet's outer plane of atoms, in line with a site of Mo along the normal, with 3 Te at 3.37 and 3.41 (×2) Å."}, {"method": "r²SCAN+rVV10, roughly, in the small cell", "above_the_lowest_eV": 0.04, "net_spin_μB": 1, "structure": "One K lies 2.69 Å beyond the sheet's outer plane of atoms, in a hollow, with 3 Te at 3.39, 3.41 and 3.44 Å."}], "run_times": ["r²SCAN+rVV10 single point in our DFT code (36 atoms): 14 s on 4 vCPUs (AMD EPYC).", "r²SCAN+rVV10 rough relaxations of the search, up to eight in turn, in our DFT code, 18 runs (37 atoms): 95 to 10,121 s each on 4 vCPUs (AMD EPYC, Intel Xeon).", "relaxations with a learned potential, and not DFT (37 atoms): 8 s on one shared H100.", "relaxations with the learned potential PET-MAD, and not DFT (37 atoms): 90 s on 16 vCPUs (AMD EPYC).", "r²SCAN+rVV10 single point in our DFT code, 5 runs (108 to 109 atoms): 43 to 239 s each on 16 vCPUs (AMD EPYC, AMD EPYC 9755).", "r²SCAN+rVV10 relaxation in our DFT code, 13 runs (109 atoms): 78 to 1,437 s each on 16 vCPUs (AMD EPYC, Intel Xeon).", "HSE06 single point in our DFT code (108 atoms): 14 s on one H100.", "HSE06 relaxation in our DFT code, 11 runs (109 atoms): 13 to 46 s each on one H200.", "HSE06 search for a lower electronic state in our DFT code, 3 runs (109 atoms): 51 to 57 s each on one H200.", "HSE06 search for a lower electronic state in our DFT code, 2 runs (109 atoms): 1,578 to 3,177 s each on 32 vCPUs (Intel Xeon).", "r²SCAN+rVV10 search for a lower electronic state in our DFT code, 6 runs (109 atoms): 338 to 1,352 s each on 16 vCPUs (AMD EPYC, AMD EPYC 9755).", "screened hybrid single point in our DFT code (108 atoms): 31 s on one H200.", "screened hybrid single point with a search for a lower electronic state in our DFT code, 3 runs (109 atoms): 45 to 153 s each on one H200.", "rev-vdW-DF2 single point in our DFT code (108 atoms): 26 s on 16 vCPUs (AMD EPYC).", "rev-vdW-DF2 relaxation with a search for a lower electronic state in our DFT code, 3 runs (109 atoms): 60 to 363 s each on 16 vCPUs (AMD EPYC, Intel Xeon).", "r²SCAN+rVV10 spin–orbit single point in our DFT code (108 atoms): 15 s on one H200.", "r²SCAN+rVV10 spin–orbit single point with a search for a lower electronic state in our DFT code, 2 runs (109 atoms): 21 to 73 s each on one H200.", "r²SCAN+rVV10 single point in our DFT code (243 atoms): 141 s on 32 vCPUs (AMD EPYC).", "r²SCAN+rVV10 relaxation in our DFT code, 2 runs (244 atoms): 19 to 51 s each on one H200.", "r²SCAN+rVV10 spin–orbit single point with a search for a lower electronic state in our DFT code (109 atoms): 2,282 s on 32 vCPUs (Intel Xeon).", "r²SCAN+rVV10 relaxation in our DFT code, in which at least one calculation stopped for want of memory (244 atoms): 444 s on 32 vCPUs (AMD EPYC 9755).", "r²SCAN+rVV10 relaxation in our DFT code (244 atoms): 1,072 s on 60 vCPUs (Intel Xeon)."]}